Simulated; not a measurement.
{"formula": "Li2PmErSe4", "space_group": "P2/m", "property": "orbital make-up of the electronic states", "method": {"name": "r²SCAN, with Löwdin's projections of the states", "program": "our DFT code", "known_error": "In our tests on 61 crystals, our DFT code and VASP agreed within 0.05 eV on a centre and 1 point on a share nine times in ten, but another choice of orbitals often changes a share by 10 to 60% of itself, and typically moves a centre by 0.1 eV, or by 0.3 for an early metal's d and 0.7 for a metal's p."}, "notes": ["Our DFT code projects the states on free atoms' orbitals, made orthogonal by Löwdin's method, and our own script averages over energy, so counts and shares are approximate.", "A shell's centre is the mean energy of the middle 80% of its filled states, over all its element's atoms, and its marks are the means around their 10% and 90% points. Its count includes its share of the bonds, so a formally empty shell has one too.", "Energies are from the valence-band top, and states are counted down to −17 eV. A shell may have gaps between its marks, so its centre is a mean and needn't be a level. Weight in a distant band can pull a mark far out, and the centre too.", "The shares of the highest filled and the lowest empty state are means over any states that are degenerate with them. Those within 0.3 eV can differ, since a flatter band nearby can outweigh that state.", "The rest of the states lies in shells that aren't named, such as most elements' outer s, or in no orbital, as between the atoms. Most metals' empty p shells aren't projected on, so their neighbours' counts and shares take in part of that weight.", "The d shells of Pm and Er are wide enough to take in part of the neighbours' states, so their weight in the filled states can be too high.", "These states are calculated without spin–orbit coupling, which would split Se 4p.", "The remaining notes are on the crystal's structure and ground state.", "Pm and Er are calculated as trivalent, with their 4f electrons held in the core, so those moments and levels are left out. Their PAW files are pslibrary's, regenerated with an added f projector that was set by agreement with VASP.", "The gap in r²SCAN is typically 20 to 30% too narrow, by our tests."], "values": {"filled_shells": {"Pm 5d": {"electrons_per_atom": 1.9, "centre_eV": null, "lower_mark_eV": null, "upper_mark_eV": -1.2}, "Er 5d": {"electrons_per_atom": 1.8, "centre_eV": null, "lower_mark_eV": null, "upper_mark_eV": -1.2}, "Se 4p": {"electrons_per_atom": 4.8, "centre_eV": -1.84, "lower_mark_eV": -3.1, "upper_mark_eV": -0.7}}, "shares_within_0.3_eV_of_the_valence_band_top_percent": {"Se 4p": 96, "Pm 5d": 1, "Er 5d": 1, "the rest": 2}, "shares_within_0.3_eV_of_the_conduction_band_bottom_percent": {"Pm 5d": 49, "Er 5d": 34, "Se 4p": 10, "the rest": 8}, "shares_of_the_highest_filled_state_percent": {"Se 4p": 97, "the rest": 3}, "shares_of_the_lowest_empty_state_percent": {"Pm 5d": 44, "Er 5d": 40, "Se 4p": 8, "the rest": 7}}, "structure": {"cell": {"a": 6.919, "b": 4.094, "c": 7.097, "beta": 109.98}, "sites": [["Li", "1a", 0, 0, 0], ["Li", "1f", 0, 0.5, 0.5], ["Pm", "1e", 0.5, 0.5, 0], ["Er", "1g", 0.5, 0, 0.5], ["Se", "2m", 0.245, 0, 0.74], ["Se", "2n", 0.2491, 0.5, 0.2577]], "relaxed_in": "r²SCAN", "starting_structure": "a calculated one from the Alexandria database"}, "ground_state": {"method": "r²SCAN", "program": "our DFT code", "energy_above_hull_meV_per_atom": 5, "magnetic_order_without_4f_moments": "none"}, "notes_on_the_results": {"notes": ["Part of Pm 5d lies far down, among the s bands, which pull its lower mark down to −10.3 eV, and can pull its centre too, which comes out at −2.84 eV, so neither is given as a value.", "Part of Er 5d lies far down, among the s bands, which pull its lower mark down to −11.2 eV, and can pull its centre too, which comes out at −3.02 eV, so neither is given as a value."]}, "run_times": {"this_property": ["Our DFT code, r²SCAN single point with density of states (8 atoms, 96 k-points, 1,134-point k-mesh for the density of states): 27 s on 16 vCPUs (Intel Xeon)."]}}